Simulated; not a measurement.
{"formula": "MgPd6In8", "space_group": "R-3", "property": "optical response and colour of a metal", "method": {"name": "r²SCAN", "program": "dft", "known_error": "In our tests on 21 metals, its reflectance near 633 nm missed the measured one by 4 percentage points in the median, but by 19 to 28 in copper, TiN and AuAl₂, and in an earlier test by 38 in VN."}, "notes": ["The spectrum is that of independent particles, without local fields or spin–orbit coupling. The free electrons' damping isn't calculated, but taken as 0.1 eV. The transitions between bands are smeared by 0.1 eV, and their lifetimes, which would smooth peaks and dips, are left out.", "A reflectance is a flat surface's at normal incidence, and the colour is that of its mirror reflection in daylight. They and ε are means over polarisations. The film is free-standing and has that mean ε, and the sunlight is AM1.5G. The sphere is far smaller than the wavelength, and a value for a range is a mean over photon energy. The dip is the lowest clear local minimum from 390 to 750 nm, and its place is only rough.", "The lowest plasmon is taken as the first energy at which ε₁ rises through zero with an ε₂ under 2, or under 5 if that zero is sharp. The strongest peak of energy loss can lie far higher. Over 8 eV ε₁ often grazes zero, so the plasmon can be many eV wide, and another zero could have counted. Its energy hasn't been tested against measurement."], "structure": {"cell": {"a": 7.866, "c": 16.595}, "sites": [["Mg", "3a", 0, 0, 0], ["Pd", "18f", 0.0001, 0.3337, 0.6172], ["In", "6c", 0, 0, 0.3324], ["In", "18f", 0.0035, 0.3258, 0.118]], "relaxed_in": "r²SCAN", "starting_structure": "a calculated one from the Alexandria database"}, "values": {"unscreened_plasma_energy_of_free_electrons_eV": 5.24, "least_unscreened_plasma_energy_over_polarisations_eV": 4.74, "polarisation_of_plasmon_and_onset": "across c", "lowest_plasmon_eV": 12.12, "interband_onset_eV": null, "reflectance_percent": {"450 nm": 54, "550 nm": 57, "633 nm": 55, "650 nm": 55}, "permittivity_at_633_nm": {"ε1": -1.2, "ε2": 19}, "dip_in_reflectance": {"wavelength_nm": 470, "reflectance_percent": 53}, "interband_ε2": {"0.5 eV": 43, "0.75 eV": 22, "1 eV": 18, "1.25 eV": 13, "1.5 eV": 14, "2 eV": 19, "3 eV": 14, "5 eV": 6.6}, "plasmonic_quality_−ε1/ε2_at_633_nm": 0.06, "colour_CIELAB": {"L*": 80, "a*": -1, "b*": 2, "C*": 2}, "sunlight_absorbed_by_an_opaque_piece_percent": 38, "daylight_through_a_10_nm_film_percent": 24, "width_of_hyperbolic_range_eV": 0.0, "absorption_of_a_small_sphere_in_water_um2_per_um3": {"400 to 700 nm": 17, "700 to 1350 nm": 7.3}, "mean_interband_ε2_from_800_to_2500_nm": 19}, "ground_state": {"method": "r²SCAN", "program": "dft", "energy_above_hull_meV_per_atom": 0, "magnetic_order": "none"}, "notes_on_the_results": {"notes": ["The free electrons' plasma energy is 5.24 eV (5.5 across c and 4.7 along c). The plasmon is given for light polarised across c, where the crystal conducts best. That polarisation's ε₁ first rises through zero at 1.51 eV, but with an ε₂ of 16 that is too damped to count as a plasmon. The lowest zero that is sharp, or has little loss, is the plasmon at 12.12 eV.", "Up to 8 eV, the mean ε₂ of the transitions between bands has a local peak of 19 at 1.9 eV. For light polarised across c, the ε₂ of the transitions between bands is already over 1 at 0.3 eV, the lowest energy that is looked at, so no onset is given. A clear window, in which it stays under 1 just above the plasmon, is looked for only where the plasmon lies under 5 eV.", "At 633 nm, by axis, ε is −4.8 + 19i across c and 6.2 + 20i along c. Depending on the polarisation, it reflects 58% across c and 50% along c, a contrast of 8 points.", "Between 0.5 and 5 eV, a small sphere of it in water absorbs with its most prominent peak at 1.43 eV, where its cross-section for each volume is 12 μm² per μm³ and ε is −4.2 + 13i for the polarisation that absorbs most. By 5 eV that cross-section has risen further, to 70. The sphere's plasmon needs ε₁ near −3.5 and a small ε₂.", "From 1.64 eV to 2.21 eV, ε₁ is negative for one polarisation and positive for another. But to count as hyperbolic it has to be larger in size than ε₂ in both, and no such range is 0.05 eV wide. Within that stretch it comes nearest at 2.02 eV, where ε is −4.9 + 18i across c and 5.8 + 22i along c."]}, "run_times": {"this_property": ["r²SCAN single point with independent-particle optics (15 atoms, 6×6×6 k-mesh, 229 bands, k·p interpolation between the k-points): 65 s on 16 vCPUs (AMD EPYC)."]}}